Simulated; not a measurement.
{"film": "amorphous Ga–Zn oxide (Ga:Zn = 1:1)", "defect": "one added H", "method": "Plane-wave PAW DFT in VASP 6.6.1, with the potentials In_d, Ga_d_GW, Zn, O and H, at 450 eV, in a periodic amorphous cell of about 72 metal atoms, made self-consistent at the one k-point (¼, ¼, ¼). Each run begins with a rough one in PBEsol, which in a charged cell gives a BRMIX warning, as it starts from neutral atoms. Every run is a single point at a structure that r²SCAN relaxed in our DFT code, in a cell that a learned potential had quenched. A defect's structure is a minimum from a search about one site. It needn't be the lowest there, nor its charge the stable one. The cell has one defect for about 100 O, and a uniform background cancels any charge. Its O are matched to the perfect film's by the least movement, which also names any vacant site, and a distance from the defect is from the nearest of that site and its H. The O K edge is the absorption of X-rays by one O's 1s electron, in the dipole approximation, as the mean of three polarisations. The cell is made self-consistent, without spin, with a whole 1s electron or half of one taken from that O and from the cell, in the meta-GGA r²SCAN or LAK. With that density held, the empty levels are found at four special k-points. A line's energy is its level, plus the cost in total energy of the whole hole in the same functional, plus one constant for each method, which puts crystalline ZnO's highest peak at 537.6 eV, the median of seven published spectra, which span 1.1 eV. Lines are Gaussians, 1 eV wide at half height, and there are no vibrations or excitations of a second electron. Everything is for 528 to 548 eV. The edge is where the cross-section first reaches 0.25 Mb, the mean energy is weighted by it, and a peak is a maximum that stands out by 3% of the highest. An initial-state shift is the depth of r²SCAN's 1s level with no hole, less the mean in the perfect cell. For that, the levels of the half of the atoms that lie furthest from the defect are aligned with the perfect cell's. The O is the hydroxyl's, or at a vacancy the one within 4 Å whose level the vacancy changes most, up or down. It's compared with the O at the same site of the perfect film. A film's spectrum would be the mean over all its O. The initial-state shifts aren't corrected for the charged defect's periodic images or background. In, Ga and Zn count as bonded to O within 2.65, 2.35 and 2.5 Å, and to H within 2.45, 2.2 and 2.25, and H to O within 1.3.", "film's_making": "The film is modelled by 8 cubic, periodic and stoichiometric cells of 162 atoms, with no surface and no hydrogen of their own. A learned potential cooled each from a melt, at 10 K/ps from 1,900 to 700 K, at no pressure. r²SCAN relaxed the cells to zero pressure, though a cube keeps a shear stress of about 1 GPa, and aged them: it put a vacancy (neutral, and +2) or a proton at each O, or a hydride beside each metal atom, relaxed, undid that and relaxed again, and kept any form that was over 0.04 eV lower with no O–O or metal–metal bond. A wider search can still find lower ones. A sputtered or ALD film isn't made so, and its structure may differ.", "known_errors": "At three sites in r²SCAN with a whole hole, a 3×3×3 mesh in place of the four k-points changed the cross-section by 1% on average, and moved the edge and peaks by at most 0.1 eV, though a faint peak can come or go. No larger cell was tried, and no second code has repeated a spectrum.", "lab_check": "Six measured peaks of crystalline β-Ga₂O₃, In₂O₃ and Mg(OH)₂ were compared with our nearest ones. On the scale that we had fixed beforehand, from the highest peaks of ZnO and MgO, r²SCAN's with a whole hole were 1.0 eV off on average, or 30% of the peaks' spacing, which misses our bar of 15%. That matched different peaks of MgO, so after seeing the spectra we set the scale here on ZnO alone. On it the miss is 0.5 eV (15%) with a whole hole in either functional, which is no fresh test. Half a hole does as well on the oxides, but gives no separate first peak in the hydroxide. The heights weren't checked, and we found no measured spectrum of a film like these or of a defect.", "series": "O K edges: added H atoms in amorphous Ga–Zn oxide (Ga:Zn = 1:1)", "cell": {"name": "cell 8, site 138", "atoms_with_no_defect": "Ga36 Zn36 O90", "side_Å": 12.65, "film's_density_g/cm³": 5.17}, "charge": "+1", "hydrogen_is": "a hydroxyl", "atoms_within_4_Å_of_the_defect_or_described_below,_by_their_numbers_in_this_cell,_xyz_in_Å": "H 162: 0.00 0.00 0.00; O 133: 0.77 0.20 0.57; O 87: -1.21 -0.74 -1.26; Zn 50: 0.04 0.67 2.33; Zn 68: 1.68 -1.71 0.44; Zn 54: 2.34 1.13 -0.34; Ga 0: 0.19 -1.07 -2.48; Zn 39: -2.34 0.91 -1.12; O 120: 1.48 -1.95 -1.54; O 122: -2.77 0.93 0.73; O 103: 0.23 -2.80 1.13; O 154: -1.38 -0.58 2.73; O 150: 1.43 2.45 -1.33; Ga 21: -0.11 3.21 -0.79; Ga 11: -2.31 -2.23 -1.04; O 113: -1.44 2.48 -1.89; Ga 10: -2.91 -0.61 1.76; O 138: 0.85 0.42 -3.39; O 104: -0.79 3.40 0.86; O 126: 2.68 -1.27 2.20; O 158: 3.36 0.28 -1.75; O 149: -0.91 2.22 3.09; Zn 61: -2.44 2.60 1.71; O 161: -3.28 -2.14 0.58", "about_this_form": ["The film doesn't go back once this defect is undone, so its changes include a lasting rearrangement."], "O": "atom 133", "is": "a hydroxyl's O", "neighbours_(and_how_many_O_each_metal_has)": "Zn at 1.96 Å (4 O), Zn at 2.04 Å (4 O), Zn at 2.12 Å (4 O); H at 0.979 Å", "from_the_defect_Å": 0.98, "in_the_perfect_film": "Zn at 1.93 Å (4 O), Ga at 1.95 Å (4 O), Zn at 2.07 Å (4 O), Zn at 2.16 Å (4 O)", "moved_from_there_Å": 0.5, "initial-state_shift_in_r²SCAN_eV": 0.9, "of_which_the_change_from_the_perfect_film_eV": 0.58, "absorption_in_the_perfect_film": {"cross-section_in_Mb_at_every_0.5_eV_from_528_eV": {"r²SCAN, whole hole": "0.00 0.00 0.00 0.00 0.00 0.00 0.00 0.02 0.10 0.34 0.77 1.03 1.16 1.36 1.40 1.16 0.94 0.87 0.76 0.67 0.65 0.56 0.45 0.40 0.38 0.39 0.39 0.36 0.33 0.31 0.33 0.35 0.32 0.32 0.33 0.33 0.35 0.37 0.37 0.38 0.41", "r²SCAN, half a hole": "0.00 0.00 0.00 0.00 0.00 0.00 0.01 0.05 0.15 0.34 0.56 0.74 1.01 1.31 1.45 1.39 1.33 1.23 1.07 1.00 0.88 0.72 0.60 0.54 0.52 0.55 0.52 0.45 0.39 0.40 0.42 0.40 0.39 0.39 0.37 0.37 0.39 0.40 0.40 0.44 0.47", "LAK, whole hole": "0.00 0.00 0.00 0.00 0.00 0.00 0.01 0.03 0.12 0.40 0.81 1.03 1.19 1.37 1.34 1.07 0.89 0.84 0.73 0.65 0.62 0.54 0.43 0.38 0.37 0.37 0.37 0.34 0.31 0.29 0.31 0.33 0.31 0.31 0.33 0.33 0.35 0.37 0.37 0.38 0.41"}, "peaks_in_eV_(and_Mb)": {"r²SCAN, whole hole": "534.8 (1.42)", "r²SCAN, half a hole": "535.0 (1.45)", "LAK, whole hole": "534.7 (1.39)"}, "edge_eV": {"r²SCAN, whole hole": 532.36, "r²SCAN, half a hole": 532.3, "LAK, whole hole": 532.28}, "mean_energy_eV": {"r²SCAN, whole hole": 538.2, "r²SCAN, half a hole": 538.48, "LAK, whole hole": 538.15}}, "absorption_with_the_defect": {"cross-section_in_Mb_at_every_0.5_eV_from_528_eV": {"r²SCAN, whole hole": "0.00 0.00 0.00 0.00 0.00 0.00 0.00 0.00 0.00 0.01 0.03 0.09 0.23 0.49 0.75 0.98 1.20 1.33 1.25 1.21 1.28 1.29 1.17 0.99 0.83 0.70 0.57 0.45 0.38 0.42 0.49 0.49 0.47 0.47 0.42 0.33 0.29 0.28 0.27 0.28 0.31", "r²SCAN, half a hole": "0.00 0.00 0.00 0.00 0.00 0.00 0.00 0.00 0.00 0.01 0.04 0.10 0.21 0.33 0.48 0.65 0.86 0.97 0.97 1.03 1.08 1.14 1.27 1.42 1.38 1.21 1.03 0.74 0.59 0.65 0.69 0.68 0.68 0.63 0.54 0.46 0.40 0.34 0.33 0.35 0.37", "LAK, whole hole": "0.00 0.00 0.00 0.00 0.00 0.00 0.00 0.00 0.00 0.01 0.04 0.10 0.24 0.50 0.77 1.00 1.21 1.33 1.23 1.19 1.26 1.26 1.12 0.95 0.82 0.70 0.56 0.44 0.37 0.38 0.46 0.48 0.46 0.45 0.42 0.34 0.30 0.29 0.28 0.28 0.30"}, "peaks_in_eV_(and_Mb)": {"r²SCAN, whole hole": "536.5 (1.33), 538.3 (1.30), 543.2 (0.50)", "r²SCAN, half a hole": "539.6 (1.44), 543.0 (0.69)", "LAK, whole hole": "536.5 (1.33), 538.2 (1.28), 543.3 (0.48)"}, "edge_eV": {"r²SCAN, whole hole": 534.05, "r²SCAN, half a hole": 534.17, "LAK, whole hole": 534.02}, "mean_energy_eV": {"r²SCAN, whole hole": 539.39, "r²SCAN, half a hole": 540.2, "LAK, whole hole": 539.35}}, "change_from_the_perfect_film_eV": {"edge": {"r²SCAN, whole hole": 1.69, "r²SCAN, half a hole": 1.87, "LAK, whole hole": 1.74}, "mean energy": {"r²SCAN, whole hole": 1.19, "r²SCAN, half a hole": 1.72, "LAK, whole hole": 1.2}}, "run_times": ["r²SCAN ground state, with core levels and field gradients, in VASP, 2 runs (162 to 163 atoms): 551 to 565 s each on 16 vCPUs (AMD EPYC, Intel Xeon).", "r²SCAN single point with a core hole, and its absorption at that density, in VASP, 2 runs (162 to 163 atoms): 1,472 to 2,001 s each on 16 vCPUs (AMD EPYC, Intel Xeon).", "r²SCAN single point with half a core hole, and its absorption at that density, in VASP, 2 runs (162 to 163 atoms): 1,658 to 2,107 s each on 16 vCPUs (AMD EPYC).", "LAK single point with a core hole, and its absorption at that density, in VASP, 2 runs (162 to 163 atoms): 1,487 to 2,357 s each on 16 vCPUs (AMD EPYC, Intel Xeon).", "LAK ground state, with core levels and field gradients, in VASP, 2 runs (162 to 163 atoms): 381 to 419 s each on 16 vCPUs (Intel Xeon)."]}